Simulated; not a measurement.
{"material": "amorphous SiO₂/largely crystalline HfO₂ with an oxide layer of 50% Sn and 50% Zr", "family": "dipole layers between amorphous silica and largely crystalline hafnia", "design": {"dopant": "Zr", "codopant": "Sn", "share": 50}, "added_cations_1e14_per_cm2": {"Sn": 3.63, "Zr": 3.63}, "method": "Learned potentials made this structure. NEP89 quenched the two films, and PET-MAD relaxed them, and then, with every mass set to 25 u, melted the middle of the stack at 5000 K, held it at 3200 K for 4.5 ps, cooled it to 1400 K in 9 ps and then to 100 K, and relaxed it. r²SCAN at 500 eV (PAW, Γ point, dipole correction) then relaxed it for up to 12 steps, towards 0.12 eV/Å. Atoms tagged 0 stayed where the potentials put them, and those tagged 2 moved as one body. The undoped stacks' and crystalline oxides' values were calculated beforehand in the DFT code, with the same PAW files. A threshold shift is the vacuum step of a blank, which is the same stack with a layer of HfO₂, less this stack's.", "check_against_measurements": "This method missed its check: for six elements, differences between mean shifts were 0.32 V off, where 0.25 was allowed and predicting no change gives 0.44. That supports a large change's direction, and not its size. The other quantities are unchecked. No measured shift was compared for Sn. No measured shift was compared for Zr.", "limits": "There is no silicon channel, gate metal or fixed charge, and the layer was put at the interface by hand. The potentials have no explicit long-range electrostatics. PET-MAD's energies favour large dipoles more than r²SCAN's do, so it probably exaggerates differences between layers. The slab's free faces can set its gap. The melt's height is fixed by an assumed volume for each oxide, which the added thickness mostly repeats.", "note": "This is one small glass. Its step scatters from glass to glass by 0.6 to 1.2 V, depending on the layer, so only the mean of many is a prediction. A state's shares are as the DFT code divides it among the atoms, and another division would give other shares.", "zero_of_the_shifts": "The blank only adds HfO₂ to HfO₂, which should shift nothing, yet its vacuum step lies 0.26 ± 0.05 V from that of the stack with no layer, for an unknown cause. So the zero of these shifts is unsure by about that much, and those from the blank were mostly more negative than the measured ones. This layer's mean shift is negative from the blank and positive from the stack with no layer, so the calculation doesn't show which way it moves a threshold.", "threshold_shift_of_all_cells_V": {"mean": -0.092, "standard_error": 0.066, "cells": 121, "mean_from_the_stack_with_no_layer": 0.193}, "left_out_of_the_mean_because": "the gap was under 0.2 eV", "r2SCAN": {"vacuum_step_hafnia_less_silica_eV": -1.187, "slab_gap_eV": 0.023, "highest_filled_state_shares": {"O": 0.65, "Si": 0.02, "Hf": 0.01, "Zr": 0.01, "Sn": 0.31}, "lowest_empty_state_shares": {"O": 0.83, "Si": 0.01, "Hf": 0.01, "Zr": 0.01, "Sn": 0.14}, "threshold_shift_V": -0.079, "largest_force_left_eV_per_angstrom": 0.372, "dopants": {"Sn": {"effective_coordination_number": 4.4, "oxygen_bond_angstrom": 2.053, "share_of_its_oxygens_on_Si": 0.41, "share_of_its_oxygens_on_Hf": 0.47}, "Zr": {"effective_coordination_number": 5.6, "oxygen_bond_angstrom": 2.085, "share_of_its_oxygens_on_Si": 0.14, "share_of_its_oxygens_on_Hf": 0.76}}, "Si_O_Si_bridges": 42, "oxygens_on_one_Si": 12, "O_O_bonds": 0}, "structure_from_the_learned_potentials": {"cell_angstrom": [10.5, 10.5, 29.0], "elements": "O O Si O O O O O O Si Si O Si Si Si O O O Si O O O Si O O O Si Si O O Si O O O Si O Si O O Si O O O O O Si O Si O Si Si O O Si Si Si O O O O O Si O O O O Si Si O O O O Hf O O Hf Hf O O Hf O O O Hf O O O O O O O O O Hf O O O Hf Hf O O Hf O Hf O O Hf O Hf O Hf O O O Hf O Hf Hf O O O O O Hf Hf O Hf Hf Hf Hf O O O O O O Hf O O O O Hf O O O O O O Zr O Sn Sn Sn O O O O O O O O Zr Zr Sn Zr O O O", "tags": "011110111000001011111011111000010110111000100010011000110110111011010101211221211111222112112222112221111222212121111222221121121111112211222222111111111111111111111111", "positions_angstrom": [[4.499, 5.243, 7.901], [1.845, 2.628, 9.643], [7.185, 4.236, 10.952], [5.507, 1.892, 11.9], [1.811, 8.055, 10.87], [5.368, 9.921, 7.73], [8.017, 5.661, 10.897], [7.461, 10.317, 11.553], [10.327, 6.581, 10.127], [0.792, 3.009, 8.551], [7.914, 2.068, 6.277], [8.447, 5.785, 8.41], [2.76, 0.124, 5.536], [0.438, 2.083, 5.766], [8.751, 6.617, 9.798], [2.792, 8.955, 5.123], [1.681, 5.442, 11.54], [9.778, 9.322, 11.821], [0.856, 6.827, 11.369], [8.331, 8.24, 9.899], [9.113, 0.5, 9.855], [0.823, 3.657, 5.382], [2.42, 9.552, 10.8], [5.975, 0.838, 9.724], [4.322, 0.943, 14.106], [8.4, 8.353, 13.934], [2.537, 4.488, 15.24], [3.788, 9.513, 7.924], [1.086, 4.467, 7.832], [6.609, 2.054, 5.272], [2.963, 7.455, 5.954], [5.107, 6.449, 10.337], [4.731, 3.863, 5.646], [7.999, 2.833, 10.97], [4.853, 5.098, 9.49], [4.02, 1.155, 5.118], [2.87, 4.348, 11.612], [1.48, 0.344, 10.516], [2.766, 9.99, 12.326], [8.201, 5.135, 6.953], [9.337, 1.757, 5.524], [6.716, 5.608, 6.384], [10.448, 2.104, 11.527], [8.079, 3.522, 6.981], [2.84, 0.066, 7.156], [6.01, 0.874, 8.146], [6.204, 4.171, 9.646], [5.057, 2.26, 5.804], [9.622, 5.495, 6.183], [9.281, 2.046, 10.394], [6.028, 0.5, 11.31], [3.342, 8.028, 7.431], [1.396, 0.926, 5.076], [5.08, 5.308, 6.372], [1.476, 1.875, 11.043], [9.883, 8.569, 13.28], [7.493, 1.018, 7.467], [1.093, 4.73, 14.466], [1.828, 4.191, 16.696], [1.676, 6.366, 5.971], [3.616, 4.325, 10.177], [4.082, 10.063, 13.26], [9.805, 3.003, 9.192], [4.261, 6.503, 5.573], [3.472, 9.565, 9.541], [0.102, 7.164, 12.765], [0.707, 5.04, 6.32], [8.672, 9.662, 10.722], [0.707, 1.94, 7.348], [2.434, 2.783, 12.015], [5.08, 1.998, 7.417], [5.166, 9.852, 12.059], [9.107, 4.708, 22.385], [5.563, 2.261, 19.88], [6.869, 2.446, 14.334], [3.856, 2.121, 23.49], [7.356, 2.122, 23.492], [5.633, 5.065, 20.303], [5.605, 6.07, 23.865], [3.724, 7.725, 15.848], [3.664, 2.335, 18.11], [5.596, 10.242, 20.226], [9.118, 4.95, 20.263], [5.594, 3.651, 18.371], [0.352, 8.844, 22.109], [9.108, 3.266, 23.914], [3.855, 8.844, 22.106], [2.041, 8.654, 16.427], [2.171, 2.176, 20.122], [3.86, 6.122, 21.906], [1.933, 4.915, 20.195], [9.187, 0.863, 15.812], [7.35, 8.842, 22.107], [9.1, 9.956, 22.392], [7.354, 6.124, 21.906], [9.101, 0.822, 23.864], [3.508, 3.22, 14.919], [0.326, 6.335, 19.784], [5.603, 9.96, 22.395], [7.36, 3.594, 22.098], [2.105, 3.263, 23.908], [0.378, 1.136, 19.8], [5.773, 0.364, 16.528], [4.04, 6.397, 19.722], [7.419, 2.304, 18.178], [0.356, 6.124, 21.905], [5.608, 4.71, 22.383], [5.604, 0.825, 23.871], [0.352, 7.367, 23.495], [9.061, 2.175, 20.091], [3.854, 7.368, 23.495], [8.844, 6.051, 15.468], [9.1, 8.512, 23.919], [7.473, 10.127, 18.385], [2.144, 3.637, 18.632], [2.119, 10.174, 20.218], [7.356, 6.348, 19.716], [0.354, 2.12, 23.489], [2.103, 6.068, 23.861], [3.858, 3.592, 22.096], [2.104, 0.821, 23.862], [0.352, 0.873, 21.905], [9.193, 10.205, 20.276], [7.323, 1.038, 19.818], [7.35, 7.368, 23.496], [0.415, 7.808, 18.444], [3.994, 1.422, 16.204], [2.103, 9.955, 22.39], [9.202, 8.907, 18.633], [5.747, 9.102, 18.04], [3.368, 5.893, 15.316], [7.666, 7.614, 17.978], [2.277, 7.4, 19.965], [7.252, 4.884, 18.329], [3.862, 0.873, 21.908], [2.104, 8.511, 23.918], [3.878, 1.02, 19.782], [5.91, 8.055, 16.199], [7.351, 0.874, 21.908], [0.356, 3.593, 22.094], [5.601, 8.515, 23.924], [2.108, 4.707, 22.383], [9.104, 6.07, 23.863], [5.606, 3.268, 23.91], [0.4, 9.417, 14.18], [2.092, 0.848, 16.055], [0.377, 2.641, 18.425], [3.912, 7.689, 17.935], [2.166, 8.872, 18.511], [9.419, 8.884, 16.572], [10.288, 4.854, 15.992], [5.426, 6.422, 12.386], [0.394, 10.263, 15.968], [3.923, 4.9, 18.387], [4.04, 8.813, 14.257], [5.542, 2.984, 16.518], [9.069, 7.46, 20.109], [3.907, 10.22, 18.183], [6.387, 4.426, 12.351], [5.711, 7.592, 19.651], [0.402, 10.332, 18.181], [5.191, 2.95, 13.498], [7.482, 1.778, 16.084], [7.966, 7.749, 15.816], [9.023, 3.628, 18.6], [10.429, 5.222, 18.076], [8.984, 3.452, 16.498], [3.932, 4.745, 12.772]]}, "structure_after_r2SCAN": {"cell_angstrom": [10.5, 10.5, 29.0], "elements": "O O Si O O O O O O Si Si O Si Si Si O O O Si O O O Si O O O Si Si O O Si O O O Si O Si O O Si O O O O O Si O Si O Si Si O O Si Si Si O O O O O Si O O O O Si Si O O O O Hf O O Hf Hf O O Hf O O O Hf O O O O O O O O O Hf O O O Hf Hf O O Hf O Hf O O Hf O Hf O Hf O O O Hf O Hf Hf O O O O O Hf Hf O Hf Hf Hf Hf O O O O O O Hf O O O O Hf O O O O O O Zr O Sn Sn Sn O O O O O O O O Zr Zr Sn Zr O O O", "tags": "011110111000001011111011111000010110111000100010011000110110111011010101211221211111222112112222112221111222212121111222221121121111112211222222111111111111111111111111", "positions_angstrom": [[4.499, 5.243, 7.901], [1.832, 2.534, 9.646], [7.298, 4.185, 10.9], [5.518, 1.666, 11.908], [1.713, 7.991, 10.596], [5.368, 9.921, 7.73], [8.053, 5.634, 10.906], [7.611, 10.307, 11.617], [10.379, 6.342, 10.078], [0.792, 3.009, 8.551], [7.914, 2.068, 6.277], [8.447, 5.785, 8.41], [2.76, 0.124, 5.536], [0.438, 2.083, 5.766], [8.818, 6.562, 9.794], [2.792, 8.955, 5.123], [1.875, 5.391, 11.421], [9.864, 9.253, 12.008], [0.953, 6.702, 11.236], [8.497, 8.191, 9.994], [9.302, 0.414, 9.942], [0.823, 3.657, 5.382], [2.522, 9.375, 10.831], [6.099, 0.78, 9.72], [4.517, 0.37, 14.071], [8.681, 7.958, 14.066], [3.028, 4.105, 15.302], [3.788, 9.513, 7.924], [1.086, 4.467, 7.832], [6.609, 2.054, 5.272], [2.963, 7.455, 5.954], [5.074, 6.377, 10.356], [4.731, 3.863, 5.646], [8.049, 2.757, 10.978], [4.904, 5.015, 9.46], [4.02, 1.155, 5.118], [3.0, 4.263, 11.607], [1.733, 0.293, 10.908], [2.985, 9.245, 12.394], [8.201, 5.135, 6.953], [9.337, 1.757, 5.524], [6.716, 5.608, 6.384], [10.515, 2.092, 11.565], [8.079, 3.522, 6.981], [2.84, 0.066, 7.156], [6.01, 0.874, 8.146], [6.301, 4.163, 9.616], [5.057, 2.26, 5.804], [9.622, 5.495, 6.183], [9.365, 1.989, 10.423], [6.135, 0.328, 11.262], [3.342, 8.028, 7.431], [1.396, 0.926, 5.076], [5.08, 5.308, 6.372], [1.553, 1.862, 11.105], [10.104, 8.331, 13.343], [7.493, 1.018, 7.467], [1.593, 4.458, 14.566], [2.37, 3.592, 16.71], [1.676, 6.366, 5.971], [3.78, 4.129, 10.194], [4.363, 9.528, 13.187], [9.818, 2.976, 9.22], [4.261, 6.503, 5.573], [3.509, 9.547, 9.544], [0.289, 6.994, 12.68], [0.707, 5.04, 6.32], [8.833, 9.601, 10.835], [0.707, 1.94, 7.348], [2.507, 2.765, 12.06], [5.08, 1.998, 7.417], [5.331, 9.56, 11.868], [9.642, 3.942, 22.418], [6.096, 1.486, 19.944], [7.214, 2.022, 14.203], [4.39, 1.355, 23.524], [7.89, 1.356, 23.526], [6.16, 4.259, 20.296], [6.139, 5.304, 23.899], [4.307, 7.29, 15.908], [4.262, 1.606, 18.116], [6.135, 9.444, 20.271], [9.65, 4.2, 20.276], [6.128, 2.956, 18.49], [0.886, 8.078, 22.142], [9.643, 2.5, 23.948], [4.39, 8.077, 22.139], [2.611, 8.204, 16.443], [2.723, 1.452, 20.123], [4.394, 5.356, 21.94], [2.488, 4.194, 20.179], [9.692, 0.454, 16.092], [7.884, 8.076, 22.141], [9.634, 9.19, 22.425], [7.888, 5.358, 21.94], [9.635, 0.056, 23.898], [3.985, 2.853, 14.83], [0.841, 5.631, 19.816], [6.138, 9.194, 22.428], [7.894, 2.827, 22.132], [2.639, 2.497, 23.942], [0.908, 0.444, 19.857], [6.184, 0.029, 16.192], [4.462, 5.597, 19.79], [7.886, 1.615, 18.163], [0.89, 5.358, 21.939], [6.142, 3.944, 22.417], [6.139, 0.059, 23.905], [0.887, 6.601, 23.528], [9.564, 1.455, 20.084], [4.388, 6.602, 23.528], [9.305, 5.544, 15.576], [9.634, 7.746, 23.953], [7.895, 9.406, 18.413], [2.708, 2.895, 18.633], [2.632, 9.446, 20.24], [7.918, 5.56, 19.794], [0.888, 1.354, 23.522], [2.638, 5.302, 23.895], [4.392, 2.826, 22.13], [2.638, 0.055, 23.895], [0.886, 0.107, 21.939], [9.718, 9.489, 20.286], [7.843, 0.318, 19.841], [7.885, 6.601, 23.529], [0.906, 7.108, 18.417], [4.42, 1.048, 16.051], [2.638, 9.189, 22.423], [9.697, 8.217, 18.7], [6.229, 8.217, 18.446], [3.938, 5.448, 15.438], [8.128, 6.914, 18.071], [2.737, 6.686, 20.021], [7.818, 4.159, 18.357], [4.396, 0.107, 21.941], [2.638, 7.745, 23.951], [4.407, 0.279, 19.816], [6.37, 7.573, 16.319], [7.886, 0.107, 21.942], [0.89, 2.827, 22.128], [6.135, 7.748, 23.957], [2.642, 3.941, 22.417], [9.638, 5.304, 23.897], [6.141, 2.502, 23.943], [0.674, 9.092, 14.273], [2.527, 0.461, 16.14], [0.905, 1.956, 18.457], [4.388, 6.93, 18.019], [2.672, 8.168, 18.584], [9.806, 8.445, 16.617], [10.775, 4.341, 16.052], [5.422, 6.236, 12.344], [0.938, 9.77, 16.098], [4.435, 4.155, 18.421], [4.605, 8.17, 14.088], [6.061, 2.584, 16.502], [9.598, 6.74, 20.143], [4.499, 9.417, 18.288], [6.512, 4.331, 12.343], [6.196, 6.763, 19.842], [0.937, 9.654, 18.227], [5.612, 2.75, 13.468], [7.699, 1.287, 16.021], [8.363, 7.234, 15.911], [9.545, 2.888, 18.61], [10.869, 4.554, 18.081], [9.547, 2.787, 16.386], [4.049, 4.708, 12.778]]}, "run_times": ["melt and quench of 2 cells with the learned potential PET-MAD, 64 runs (168 atoms): 2,034 to 7,077 s each on 4 vCPUs (AMD EPYC, Intel Xeon).", "r²SCAN relaxation, 127 runs (168 atoms): 129 to 1,223 s each on 16 vCPUs (AMD EPYC, Intel Xeon).", "HSE06 single point, 4 runs (168 atoms): 592 to 696 s each on 16 vCPUs (AMD EPYC, Intel Xeon)."]}